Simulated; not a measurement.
{"reaction": "FeCpCl(CO)2 → FeCpCl(CO) + CO", "what": "Loss of CO from dicarbonylchloro(cyclopentadienyl)iron as a neutral molecule, in the gas", "ligands": {"Cp": "cyclopentadienyl", "CO": "carbonyl"}, "about": "Each species is calculated as one uncharged molecule in vacuum, in its lowest form found, whatever its form in a real solid, liquid or vapour. Molecules are chosen to fill series, and some have never been made.", "series": ["Loss of CO from FeCp(CO)2Z as a neutral molecule, in the gas"], "method": {"program": "The DFT code, in Gaussian basis sets, with all electrons and scalar relativity (X2C).", "structures": "Shapes, conformers and spins were searched with the learned potential OrbMol-v2. The lowest few of each spin were then relaxed in PBE0-D3(BJ), which also gave the harmonic vibrations. That used x2c-TZVPPall on C and H, and the energies' basis on other atoms.", "energies": "Single points on those structures, each with a search for lower electronic states, in x2c-TZVPPall (quadruple zeta from K on) with added diffuse functions, and with no counterpoise correction. Open shells are unrestricted, and so is a singlet where that lowers it. Each species has the spin that is lowest in ωB97M-V, which is the main method. ωB97M(2) is a double hybrid. Its second-order term can fail badly for a partly filled d shell, above all in the first row.", "CCSD(T)": "On restricted Hartree–Fock orbitals, in x2c-TZVPPall, plus MP2's change on going to x2c-QZVPPall with added diffuse functions. Hf to Hg instead have cc-pwCVTZ-PP and cc-pwCVQZ-PP, with core potentials. The valence is correlated, with any shells just under it, and the rest is frozen. It isn't extrapolated to a complete basis.", "thermal_terms": "An ideal gas at 1 bar, of rigid rotors with PBE0-D3(BJ)'s unscaled harmonic vibrations. The entropy of modes under about 100 cm⁻¹ is damped by Grimme's formula. Only one conformer counts, so entropies and free energies of floppy molecules are rough. All the methods share these terms, and the spin–orbit shift.", "charges_and_bond_orders": "Intrinsic charges and spin populations come from the DFT code's own form of intrinsic atomic orbitals, and bond orders are Wiberg–Mayer indices in similar orbitals.", "spin_orbit_coupling": "Only degenerate radicals' first-order lowering is counted, from their PBE0 orbitals, or for a free atom from the DFT code's built-in PBE atom."}, "check_against_measurements": "On 25 measured binding enthalpies of neutral ligands (mostly CO on transition metals, and amines and ethers on group 13), ωB97M-V is off by a mean of 13 kJ/mol (12%), and misses the marks that were set beforehand. Its changes between like molecules are 52% off, and 23 of the 27 clear ones have the right sign. The other methods' mean errors are PBE0-D3(BJ) 14% (a miss), r²SCAN-D4 17% (a miss), ωB97M(2) 27% (a miss), CCSD(T) 9.9% on 18. CCSD(T)'s leaves out 2 cases with a free Cu atom or opposed spins, withheld by a rule made after this check showed that such values can be far off.", "check_of_the_search": "Of 139 random reactions that were searched again, with 2.5 times the effort and other random starts, 0 of 263 species and 2 of 32 saddles came out over 4 kJ/mol lower. The largest fall in a barrier was 41 kJ/mol (13%). The reaction enthalpies moved by a mean of 0.1 kJ/mol (0.04%). That leaves out 1 whose repeat hadn't ended.", "doubts": ["Some of these results are doubtful; see the notes after them."], "products_less_reactants": {"enthalpy_at_298_K_kJ_per_mol": {"ωB97M-V": 80.2, "PBE0-D3(BJ)": 95.9, "r²SCAN-D4": 145.3, "ωB97M(2)": 224.4, "CCSD(T)": 134.1}, "agreement": "The 5 values agree on its sign. They span 144 kJ/mol, or 180% of ωB97M-V's.", "its_parts_kJ_per_mol": {"ωB97M-V electronic energy": 90.1, "spin–orbit shift": 0.0, "PBE0-D3(BJ) zero-point energy": -14.4, "heating to 298 K": 4.6}, "PBE0-D3(BJ)_entropy_at_298_K_J_per_mol_K": 178, "ωB97M-V_Gibbs_energy_at_1_bar_kJ_per_mol": {"298 K": 27, "500 K": -9, "700 K": -45}, "D3(BJ)_dispersion's_part_of_PBE0's_value_kJ_per_mol": 12.2}, "the_broken_bond_in_PBE0-D3(BJ)": {"ligand": "CO", "distances_Å": {"Fe–C": 1.768}, "bond_order": 0.88, "relaxed_force_constant_N_per_m": 290, "ligand's_intrinsic_charge_e": -0.02, "ligand's_Bader_charge_e": -0.1, "electronic_energy_to_part_the_unrelaxed_fragments_kJ_per_mol": 154, "their_relaxation_afterwards_kJ_per_mol": {"the rest": -48, "the ligand": -1}}, "ceilings_on_the_rate": {"method": "A rough ceiling, as no path was searched: the equilibrium constant, times the rate at which the two products would rejoin if every collision of hard spheres 5 Å across did so, and at most kT/h. A barrier to rejoining, a change of spin or the need to line up makes the real rate lower, perhaps by powers of ten. It's the forward rate alone, in the high-pressure limit, so a small molecule at a reactor's pressure can be far slower, and a surface far faster. The rates aren't checked against measurements, and an error of 10 kJ/mol changes one 8-fold at 300 °C. The methods share their entropies, whose error can be tenfold too, and isn't in the spread.", "200 °C": {"log10_of_the_rate_per_s": {"ωB97M-V": 10.4, "PBE0-D3(BJ)": 8.6, "r²SCAN-D4": 3.2, "ωB97M(2)": -5.5, "CCSD(T)": 4.4}, "spread_across_methods_in_powers_of_ten": 15.9, "in_ωB97M-V": {"set_by": "the products' parting", "ΔH_kJ_per_mol": 80, "log10_of_the_prefactor_of_exp(−ΔH/RT)_per_s": 19.2}}, "300 °C": {"log10_of_the_rate_per_s": {"ωB97M-V": 11.9, "PBE0-D3(BJ)": 10.5, "r²SCAN-D4": 6.0, "ωB97M(2)": -1.3, "CCSD(T)": 7.0}, "spread_across_methods_in_powers_of_ten": 13.1, "in_ωB97M-V": {"set_by": "the products' parting", "ΔH_kJ_per_mol": 79, "log10_of_the_prefactor_of_exp(−ΔH/RT)_per_s": 19.1}}, "400 °C": {"log10_of_the_rate_per_s": {"ωB97M-V": 12.9, "PBE0-D3(BJ)": 11.7, "r²SCAN-D4": 7.9, "ωB97M(2)": 1.8, "CCSD(T)": 8.8}, "spread_across_methods_in_powers_of_ten": 11.2, "in_ωB97M-V": {"set_by": "the products' parting", "ΔH_kJ_per_mol": 79, "log10_of_the_prefactor_of_exp(−ΔH/RT)_per_s": 19.0}}}, "species": [{"species": "FeCpCl(CO)2", "name": "dicarbonylchloro(cyclopentadienyl)iron", "formula": "C7H5ClFeO2", "spin": "singlet", "spins_tried": ["singlet", "triplet", "quintet"], "starts_relaxed": {"by the learned potential": 58, "by DFT, until clearly higher": 5}, "in_PBE0-D3(BJ)": {"bonds_to_the_centre": [{"ligand": "Cp", "count": 1, "binds": "by 5 of its 5 possible donor atoms", "distances_Å": {"Fe–C": [2.074, 2.075, 2.097, 2.098, 2.111]}, "sum_of_those_bonds'_orders": 1.36, "ligand's_intrinsic_charge_e": -0.19}, {"ligand": "Cl", "count": 1, "distances_Å": {"Fe–Cl": 2.261}, "bond_order": 0.51, "relaxed_force_constant_N_per_m": 172, "ligand's_intrinsic_charge_e": -0.51}, {"ligand": "CO", "count": 2, "distances_Å": {"Fe–C": 1.768}, "bond_order": 0.88, "relaxed_force_constant_N_per_m": 290, "ligand's_intrinsic_charge_e": -0.02}], "angles_degrees": {"C–Fe–C": [94], "C–Fe–Cl": [88], "C–Fe–Cp": [126], "Cl–Fe–Cp": [123]}, "centre's_charge_e": {"intrinsic": 0.74, "Bader": 0.91}, "dipole_moment_D": 5.33, "highest_filled_level_eV": -6.69, "orbital_gap_eV": 5.14, "zero_point_energy_kJ_per_mol": 275.1, "entropy_at_298_K_J_per_mol_K": 423, "strongest_harmonic_infrared_bands_[cm⁻¹,km/mol]": [[578, 62], [594, 53], [646, 52], [2132, 772], [2166, 684]], "atoms_Å": "Fe 0.000 0.000 0.000; C -0.159 2.015 0.465; C 1.123 1.543 0.813; C 0.965 0.514 1.791; C -0.417 0.370 2.036; C -1.123 1.282 1.222; H -0.373 2.784 -0.261; H 2.057 1.891 0.401; H 1.755 -0.058 2.250; H -0.864 -0.386 2.659; H -2.194 1.393 1.174; Cl -0.840 -2.083 0.261; C -0.973 0.144 -1.469; O -1.614 0.253 -2.399; C 1.384 -0.727 -0.822; O 2.290 -1.189 -1.328"}}, {"species": "FeCpCl(CO)", "name": "carbonylchloro(cyclopentadienyl)iron", "formula": "C6H5ClFeO", "spin": "triplet", "⟨S²⟩_in_ωB97M-V": 2.041, "spins_tried": ["singlet", "triplet", "quintet"], "electronic_energies_of_other_low_spins_over_this_one_kJ_per_mol": {"quintet": {"ωB97M-V": 5.6, "PBE0-D3(BJ)": -0.7, "r²SCAN-D4": 36.0, "ωB97M(2)": 82.2}, "broken-symmetry singlet (a mixture of spins, with ⟨S²⟩ = 0.67 in ωB97M-V)": {"ωB97M-V": 28.7, "PBE0-D3(BJ)": 28.9, "r²SCAN-D4": 8.4, "ωB97M(2)": -12.7}}, "starts_relaxed": {"by the learned potential": 126, "by DFT, until clearly higher": 7}, "in_PBE0-D3(BJ)": {"bonds_to_the_centre": [{"ligand": "Cp", "count": 1, "binds": "by 5 of its 5 possible donor atoms", "distances_Å": {"Fe–C": [2.128, 2.128, 2.174, 2.187, 2.19]}, "sum_of_those_bonds'_orders": 1.07, "ligand's_intrinsic_charge_e": -0.38}, {"ligand": "Cl", "count": 1, "distances_Å": {"Fe–Cl": 2.176}, "bond_order": 0.59, "relaxed_force_constant_N_per_m": 201, "ligand's_intrinsic_charge_e": -0.55}, {"ligand": "CO", "count": 1, "distances_Å": {"Fe–C": 1.791}, "bond_order": 0.9, "relaxed_force_constant_N_per_m": 256, "ligand's_intrinsic_charge_e": -0.05}], "angles_degrees": {"C–Fe–Cl": [96], "C–Fe–Cp": [132], "Cl–Fe–Cp": [132]}, "centre's_charge_e": {"intrinsic": 0.98, "Bader": 1.02}, "centre's_intrinsic_spin_population": 2.04, "dipole_moment_D": 4.37, "highest_filled_level_eV": -6.62, "orbital_gap_eV": 4.34, "zero_point_energy_kJ_per_mol": 247.3, "entropy_at_298_K_J_per_mol_K": 404, "strongest_harmonic_infrared_bands_[cm⁻¹,km/mol]": [[421, 43], [499, 30], [829, 91], [1048, 14], [2143, 921]], "atoms_Å": "Fe 0.000 0.000 0.000; C 1.304 -1.731 0.317; C 0.502 -1.945 -0.831; C 0.815 -0.953 -1.792; C 1.747 -0.072 -1.214; C 2.051 -0.558 0.106; H 1.279 -2.319 1.221; H -0.234 -2.725 -0.948; H 0.354 -0.848 -2.762; H 2.182 0.799 -1.678; H 2.753 -0.112 0.793; Cl -2.123 -0.321 0.351; C 0.029 1.683 0.611; O 0.042 2.750 0.996"}}, {"species": "CO", "name": "carbon monoxide", "formula": "CO", "smiles": "[C-]#[O+]", "spin": "singlet"}], "notes_on_the_results": {"doubts": ["ωB97M-V's reaction energy is 54 kJ/mol below CCSD(T)'s 144 (both electronic), so the main value is unsure.", "The reaction energy by ωB97M(2) lies 79 kJ/mol outside the range of ωB97M-V, PBE0-D3(BJ) and r²SCAN-D4. Either side may be wrong, as where one determinant describes a species badly.", "In ωB97M-V the quintet of FeCpCl(CO) is only 6 kJ/mol higher, which is too little to be sure of its spin.", "The methods disagree on the spin of FeCpCl(CO): the broken-symmetry singlet (a mixture of spins, with ⟨S²⟩ = 0.67 in ωB97M-V) is lower in ωB97M(2). Every value is for the triplet.", "CCSD(T) is unsure for FeCpCl(CO)2, whose T1 diagnostic is 0.049.", "CCSD(T) is unsure for FeCpCl(CO), whose T1 diagnostic is 0.043."]}, "run_times": ["search over shapes, conformers and spins, with the learned potential OrbMol-v2, 3 runs (2 to 16 atoms): 11 to 211 s each on 4 vCPUs (AMD EPYC, Intel Xeon).", "PBE0-D3(BJ) relaxations and vibrations, in the DFT code, 2 runs (14 to 16 atoms): 1,512 to 1,991 s each on 8 vCPUs (AMD EPYC).", "single points in four functionals, with PBE0's charges and bond orders, in the DFT code, 4 runs (14 to 16 atoms): 380 to 743 s each on 8 vCPUs (AMD EPYC).", "PBE0-D3(BJ) relaxations and vibrations, in the DFT code (2 atoms): 6 s on 4 vCPUs (AMD EPYC).", "single points in four functionals, with PBE0's charges and bond orders, in the DFT code (2 atoms): 9 s on 4 vCPUs (AMD EPYC).", "CCSD(T) in a triple-zeta basis, and MP2 in a quadruple-zeta one, in the DFT code, 2 runs (14 to 16 atoms): 825 to 2,827 s each on 32 vCPUs (AMD EPYC).", "CCSD(T) in a triple-zeta basis, and MP2 in a quadruple-zeta one, in the DFT code, in which at least one calculation stopped for want of memory (14 atoms): 694 s on 16 vCPUs (AMD EPYC).", "CCSD(T) in a triple-zeta basis, and MP2 in a quadruple-zeta one, in the DFT code (2 atoms): 3 s on 4 vCPUs (AMD EPYC).", "PBE0-D3(BJ) single points of the two unrelaxed fragments, in the DFT code (14 atoms): 40 s on 4 vCPUs (AMD EPYC)."]}